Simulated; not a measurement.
{"formula": "Sn3GeO8", "space_group": "Immm", "property": "point defect", "of": {"defect": "Sn vacancy", "site": ["Sn", "4f", 0.2494, 0.5, 0]}, "method": {"name": "r²SCAN supercell at one k-point, searched from several starting structures in PBEsol, corrected for its size, and set against HSE06's band edges, with the energies of the states that are stable or nearly so from a larger supercell of 252 atoms", "program": "VASP 6.6.1, with our DFT code for the band edges and the permittivity, and pydefect 0.10.1 for the correction", "known_error": "This sort of defect wasn't checked systematically, but donors' levels deeper than 0.1 eV were 0.4 eV from measured ones on average, and anion vacancies' 0.6 eV; formation energies were 0.5 eV off for Schottky and Frenkel pairs, nearly all in halides, and a like calculation of neutral oxygen vacancies was 0.8 eV off; those tests had no larger supercell."}, "notes": ["O₂ is taken as no richer than at 1000 K and 1 bar, and all else is at 0 K.", "The remaining notes are on the crystal's structure and ground state.", "The gap of an oxide of Zn, Cd, In or tetravalent Sn in r²SCAN is often half the real one."], "caution": "Some of these results are doubtful; see the notes after them.", "structure": {"cell": {"a": 6.239, "b": 6.609, "c": 6.627}, "sites": [["Sn", "2a", 0, 0, 0], ["Sn", "4f", 0.2494, 0.5, 0], ["Ge", "2b", 0, 0.5, 0.5], ["O", "4g", 0, 0.3028, 0], ["O", "4h", 0, 0.2028, 0.5], ["O", "8m", 0.2675, 0, 0.1874]], "relaxed_in": "r²SCAN", "starting_structure": "an ordered model of a disordered alloy, made by putting other elements into a structure from the Materials Project or the Crystallography Open Database and relaxing it with the learned potential PET-OMat"}, "values": {"host_band_gap_eV": 2.88, "stable_charges": null, "transition_levels": [{"charges": "+1/0", "above_valence_band_eV": null, "below_conduction_band_eV": null}, {"charges": "0/-1", "above_valence_band_eV": 1.85, "below_conduction_band_eV": 1.02}, {"charges": "-1/-2", "above_valence_band_eV": null, "below_conduction_band_eV": null}, {"charges": "-2/-3", "above_valence_band_eV": null, "below_conduction_band_eV": null}, {"charges": "-3/-4", "above_valence_band_eV": null, "below_conduction_band_eV": null}], "formation_energy_with_fermi_level_at_valence_band_top_eV": {"+1": null, "0": 8.42, "-1": 10.27, "-2": null, "-3": null, "-4": 16.78}, "formation_energy_with_fermi_level_in_mid_gap_eV": 8.42, "growth_for_these_energies": {"favours_the_defect": "most", "chemical_potentials_from_elements_at_0_K_eV": {"Sn": -3.41}, "in_equilibrium_with": ["the phases into which the crystal would decompose, in its place", "O₂ gas at 1000 K and 1 bar", "solid SnO₂ from the Materials Project"]}, "opposite_growth": {"chemical_potentials_from_elements_at_0_K_eV": {"Sn": -0.15}, "in_equilibrium_with": ["the phases into which the crystal would decompose, in its place", "elemental Ge", "solid GeO₂ from the Materials Project", "solid SnO₂ from the Materials Project"], "adds_to_formation_energy_eV": 3.25}, "unpaired_electrons": {"+1": 1, "0": 0, "-1": 1, "-2": 2, "-3": 1, "-4": 0}}, "ground_state": {"method": "r²SCAN", "program": "our DFT code", "energy_above_hull_meV_per_atom": 35, "magnetic_order": "none"}, "notes_on_the_results": {"notes": ["Charges from +4 to −4 were calculated, in a supercell of 96 atoms whose images lie 11.2 Å apart. There, at one mean-value k-point, away from Γ, VASP relaxed 153 defect structures with PBEsol, and then, with r²SCAN, the best at each charge that the defect held. A relaxation stops, often at its first step in the second functional, once it is predicted to gain under 4 meV more in the first or 8 meV in the second, and that gain is counted. One that runs out of steps may have up to 50 meV left. The size correction (after Kumagai and Oba) uses a static permittivity of 10.2 to 13.8 by axis. Each of two sites of Sn had its own search through the charges. The numbers here are for the site Sn2, on which the defect costs least in r²SCAN, to within 0.1 eV, in mid-gap.", "Aligned by the mean electrostatic potential, HSE06's valence-band top lies 0.90 eV below r²SCAN's, and its conduction-band bottom 0.19 eV above r²SCAN's, whose gap is 1.78 eV with the supercell's settings. These values leave out spin–orbit coupling, which hardly changes the ground state's gap. Unless it is said below, a deep level stays put while those edges move, so its depth changes by that edge's shift.", "With r²SCAN, VASP also relaxed the states that are stable or nearly so in a larger supercell, of 252 atoms whose images lie 14.6 Å apart, and corrected them likewise. That changed their energies by −0.20 eV at +4, −0.17 eV at +3, +0.03 eV at +2, +0.07 eV at +1, +0.05 eV at 0, +0.01 eV at −1, −0.08 eV at −2, −0.11 eV at −3, +0.04 eV at −3 with the hole trapped and −0.16 eV at −4. The results include those changes, while the structures, the relaxation that follows a capture and any other state's energy are the first cell's. Counting from the valence-band top, the first cell alone gave (+3/+2) at 0.43 eV; (+2/+1) at 0.47 eV; (+1/0) at 1.35 eV; (0/−1) at 1.89 eV; (−1/−3) unsettled at 2.03 eV; (−3/−4) at 2.62 eV. Not all of that is settled. A still larger cell might move (+3/+1) and (−3/−4) by up to as much again, either way.", "At a charge of −4, its 6 nearest O (at first 2.03 to 2.07 Å away) move about 0.1 Å outwards. At a charge of −3, with one unpaired electron and 75% of the atoms' spin on four O, its 6 nearest O (at first 2.03 to 2.07 Å away) move about 0.05 Å outwards. At a charge of −2, with two unpaired electrons and 72% of the atoms' spin on four O, its 6 nearest O (at first 2.03 to 2.07 Å away) move about 0.05 Å outwards. At a charge of −1, with one unpaired electron and 85% of the atoms' spin on two O, one O atom nearby moves 1.4 Å, and then has 1 O at 1.35 Å. At a charge of 0, one O atom nearby moves 2.0 Å, into the empty site, and then has 2 O at 1.43 to 1.50 Å.", "At a charge of +4 it or the atoms near it can rearrange, but the best such structure that was found seems to miss being stable by 0.14 eV (which isn't settled) where it comes nearest: one O atom nearby moves 2.2 Å, into the empty site, and then has 2 O at 1.37 Å, and 5 atoms have between them formed 3 O–O bonds of 1.37 Å.", "These energies put the crystal 35 meV per atom above its competing phases of other formulas, so it is taken as level with them, which narrows the chemical potentials' range or fixes them.", "The following capture's numbers are only for information, and aren't settled, since the energy of one of its two charges isn't. At a charge of +1 the defect can capture an electron from the conduction-band bottom, which frees 1.55 eV. The atoms then move, by 1.1 amu^½ Å in mass-weighted distance, and give 0.62 eV to phonons, so the emission peaks at 0.93 eV. Of that relaxation, 0.29 eV is the correction for the cell's size, mostly for the ions' polarisation beyond it. The motion and its forces are only those within the cell. By the forces that set off that motion, the phonons' mean energy is 67 meV. That makes the band 0.48 eV wide at half its height in the cold, and 0.52 eV at 300 K. The classical barrier to capture and the Huang–Rhys factor are too sensitive to the small forces that were left on the initial structure to be given. Any error in HSE06's gap passes into these energies. Stiff modes rule the phonons' mean energy, so a Huang–Rhys factor made from it would be a lower bound. In our tests in GaN, this method's emission peaks were 0.15 to 0.9 eV too low.", "At a charge of −2 at least one starting structure didn't settle, or rearranged the whole cell, and is left out. At a charge of −2 or above, the vacancy's holes can bond the anions around it in many ways. So further starting structures brought those anions together, or moved one towards the empty site. The most promising new structures, if any, were also relaxed in r²SCAN, and count where it finds them clearly lower. A still lower one isn't ruled out.", "The levels on the other site are only for information, and are from r²SCAN's energies in the first supercell, counted from HSE06's valence-band top. On Sn1 it costs as much in mid-gap, and has (+3/+2) at 0.01 eV; (+2/+1) at 0.55 eV; (+1/0) at 1.33 eV; (0/−2) at 2.06 eV; (−2/−3) unsettled at 2.20 eV; (−3/−4) at 2.61 eV.", "This method gives each carrier all of its band edge's move from r²SCAN to HSE06, or none of it, though a carrier may really take a part. Carriers that several atoms near the defect share, or that spread widely only in the larger supercell, are given none, which may leave the calculated state too low at a charge of +4, +3, +2, +1, −2 and −3. So the energy at a charge of +4, +3, +2, +1, −2 or −3 turns on that, and isn't settled. That leaves the list of stable charges and the levels (+3/+1), (+1/0), (−1/−2), (−2/−3) and (−3/−4) unsettled.", "At a charge of +3, but for the move of the valence-band top to HSE06's, holes are bound hardly more deeply than in the perfect crystal, if at all, and may lie on the host. So that charge isn't counted. Whether a charge more positive than +1 is stable isn't known, since that turns on an energy that this method can't give.", "These numbers aren't settled, and are only for information. The charges that came out stable are +3, +1, 0, −1, −2, −3 and −4. With the Fermi level at the valence-band top, the formation energy came out at 6.09 eV at a charge of +4, 5.95 eV at +3, 6.58 eV at +2, 7.10 eV at +1, 12.27 eV at −2 and 14.31 eV at −3. Counted from the valence-band top, the runs put the level (+3/+1) at 0.57 eV, the level (+1/0) at 1.32 eV, the level (−1/−2) at 2.00 eV, the level (−2/−3) at 2.04 eV and the level (−3/−4) at 2.47 eV.", "The size correction reaches 3.8 eV in the first supercell, so the energy at a charge of −3 and −4 is less sure. Its structure at a charge of +1 isn't described here, and may differ by bonds that are broken or made. Each charge's spin was chosen at a k-point that splits degenerate levels, and in PBEsol unless another came close there, so a higher one may be the true one. Only the nearest neighbours are listed, so longer bonds may be left out. An element's sites are numbered in the order in which the structure lists them. HSE06 often makes so wide a gap too narrow, by a few tenths of an eV or, in the widest, by over 2 eV, so levels may lie further from one edge or both than is given, and one just inside the true gap may be missed. The edges' error also passes into the formation energies of charged states, and of those with a shallow or localised carrier."]}, "run_times": {"this_property": ["Our DFT code, r²SCAN single point (12 atoms, 4×4×4 k-mesh): 4 s on 4 vCPUs (AMD EPYC).", "Our DFT code, HSE06 single point (12 atoms, 4×4×4 k-mesh): 16 s on 16 vCPUs (AMD EPYC).", "Our DFT code, r²SCAN single point with band energies (12 atoms, 5×5×5 k-mesh, bands at 4 k-points): 7 s on 4 vCPUs (AMD EPYC).", "Our DFT code, r²SCAN DFPT Γ-point phonons, permittivity and Born charges with their ground state (12 atoms, 108 k-points, further k-points of its own for the field's response): 29 s on 16 vCPUs (AMD EPYC).", "pydefect, finite-size charge corrections, 169 runs: 1 to 16 s each on 4 vCPUs, summing to 7.3 min.", "Its runs, timed or not, include those on the perfect crystal, and any on an element, but not those behind its hull of competing phases."]}}